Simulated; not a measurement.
{"series": "Dopants on 6.25% of the O sites of ZnO (2.6×10²¹ cm⁻³)", "what_changes": "the dopant", "about": "These values are gathered from the members' own records, and the series may have further members that aren't given here. A pair of members is compared in the methods that have both. The methods disagree on it if two put it in opposite orders, each by more than any stated margin, and it's otherwise too close to tell if one is within that margin. Signs are counted likewise. A percentage is null where the mean size is within the margin. Agreement between methods doesn't show that they're right.", "quantities": [{"quantity": "free electrons for each dopant, with holes negative", "methods_and_checks": ["Plane-wave PAW calculations in VASP 6.6.1 (our patched build) of ordered supercells with the undoped lattice, on r²SCAN's structures (with rVV10 in a layered host), with no spin–orbit coupling. Our own script unfolds their bands onto the host's."], "members": [{"member": "H", "note": "Another site or form lies close, and the other methods might prefer it. In HSE06, r²SCAN, TASK and LAK its effect on the Fermi level is uncertain. In HSE06, r²SCAN, TASK and LAK it mixes so much with the band that its mass is rough.", "HSE06": 1.0, "r²SCAN": 1.0, "TASK": 1.0, "LAK": 1.0}, {"member": "F", "HSE06": 1.0, "r²SCAN": 1.0, "TASK": 1.0, "LAK": 1.0}, {"member": "S", "note": "In HSE06 a band edge isn't well defined.", "HSE06": 0.0, "r²SCAN": 0.0, "TASK": 0.0, "LAK": 0.0}, {"member": "Se", "note": "In HSE06, r²SCAN, TASK and LAK a band edge isn't well defined.", "HSE06": 0.0, "r²SCAN": 0.0, "TASK": 0.0, "LAK": 0.0}, {"member": "Br", "note": "In HSE06, r²SCAN, TASK and LAK its effect on the Fermi level is uncertain.", "HSE06": 1.0, "r²SCAN": 1.0, "TASK": 1.0, "LAK": 1.0}, {"member": "I", "note": "The dopant's neighbours lie only 2.63 Å from the next dopant's, so this structure and its levels may be peculiar to this array. In HSE06, r²SCAN, TASK and LAK its effect on the Fermi level is uncertain. In HSE06 a band edge isn't well defined. In HSE06, TASK and LAK it mixes so much with the band that its mass is rough.", "HSE06": 1.0, "r²SCAN": 1.0, "TASK": 1.0, "LAK": 1.0}], "agreement": {"margin": 0.15, "all methods": {"on_each_member's_sign": {"agree": 4, "disagree": 0, "too_close_to_tell": 2}, "on_each_pair's_order": {"agree": 8, "disagree": 0, "too_close_to_tell": 7}}, "r²SCAN against HSE06": {"on_each_member's_sign": {"agree": 4, "disagree": 0, "too_close_to_tell": 2}, "on_each_pair's_order": {"agree": 8, "disagree": 0, "too_close_to_tell": 7}, "mean_difference": 0.0, "mean_absolute_difference_as_percent_of_the_mean_size": 0.0, "mean_absolute_difference_in_changes_between_members_as_percent_of_their_mean_size": 0.0}, "TASK against HSE06": {"on_each_member's_sign": {"agree": 4, "disagree": 0, "too_close_to_tell": 2}, "on_each_pair's_order": {"agree": 8, "disagree": 0, "too_close_to_tell": 7}, "mean_difference": 0.0, "mean_absolute_difference_as_percent_of_the_mean_size": 0.0, "mean_absolute_difference_in_changes_between_members_as_percent_of_their_mean_size": 0.0}, "LAK against HSE06": {"on_each_member's_sign": {"agree": 4, "disagree": 0, "too_close_to_tell": 2}, "on_each_pair's_order": {"agree": 8, "disagree": 0, "too_close_to_tell": 7}, "mean_difference": 0.0, "mean_absolute_difference_as_percent_of_the_mean_size": 0.0, "mean_absolute_difference_in_changes_between_members_as_percent_of_their_mean_size": 0.0}}}, {"quantity": "the gap between the cell's own filled and empty bands, at the undoped lattice, in eV", "methods_and_checks": ["Plane-wave PAW calculations in VASP 6.6.1 (our patched build) of ordered supercells with the undoped lattice, on r²SCAN's structures (with rVV10 in a layered host), with no spin–orbit coupling. Our own script unfolds their bands onto the host's. It's over the k-points that were run, and counts the dopant's own bands. It's negative where they overlap, and isn't given where the carriers are clearly free or a band is partly filled."], "members": [{"member": "H", "note": "Another site or form lies close, and the other methods might prefer it. In HSE06, r²SCAN, TASK and LAK its effect on the Fermi level is uncertain. In HSE06, r²SCAN, TASK and LAK it mixes so much with the band that its mass is rough."}, {"member": "S", "note": "In HSE06 a band edge isn't well defined.", "HSE06": 2.18, "r²SCAN": 1.093, "TASK": 1.94, "LAK": 1.373}, {"member": "Se", "note": "In HSE06, r²SCAN, TASK and LAK a band edge isn't well defined.", "HSE06": 1.705, "r²SCAN": 0.749, "TASK": 1.575, "LAK": 1.022}, {"member": "Br", "note": "In HSE06, r²SCAN, TASK and LAK its effect on the Fermi level is uncertain."}, {"member": "I", "note": "The dopant's neighbours lie only 2.63 Å from the next dopant's, so this structure and its levels may be peculiar to this array. In HSE06, r²SCAN, TASK and LAK its effect on the Fermi level is uncertain. In HSE06 a band edge isn't well defined. In HSE06, TASK and LAK it mixes so much with the band that its mass is rough."}], "agreement": {"margin": 0.01, "all methods": {"on_each_member's_sign": {"agree": 2, "disagree": 0}, "on_each_pair's_order": {"agree": 1, "disagree": 0}}, "r²SCAN against HSE06": {"on_each_member's_sign": {"agree": 2, "disagree": 0}, "on_each_pair's_order": {"agree": 1, "disagree": 0}, "mean_difference": -1.02, "mean_absolute_difference_as_percent_of_the_mean_size": 52.6, "mean_absolute_difference_in_changes_between_members_as_percent_of_their_mean_size": 27.6}, "TASK against HSE06": {"on_each_member's_sign": {"agree": 2, "disagree": 0}, "on_each_pair's_order": {"agree": 1, "disagree": 0}, "mean_difference": -0.185, "mean_absolute_difference_as_percent_of_the_mean_size": 9.5, "mean_absolute_difference_in_changes_between_members_as_percent_of_their_mean_size": 23.2}, "LAK against HSE06": {"on_each_member's_sign": {"agree": 2, "disagree": 0}, "on_each_pair's_order": {"agree": 1, "disagree": 0}, "mean_difference": -0.745, "mean_absolute_difference_as_percent_of_the_mean_size": 38.4, "mean_absolute_difference_in_changes_between_members_as_percent_of_their_mean_size": 26.1}}}, {"quantity": "the change in the gap between the host's band edges, at the undoped lattice, in eV", "methods_and_checks": ["Plane-wave PAW calculations in VASP 6.6.1 (our patched build) of ordered supercells with the undoped lattice, on r²SCAN's structures (with rVV10 in a layered host), with no spin–orbit coupling. Our own script unfolds their bands onto the host's. None of these functionals has the carriers' dynamical screening, which narrows a real doped crystal's gap, and only the hybrid has part of their exchange. The gap's narrowing by carriers missed our check: for Si in β-Ga₂O₃ and Zn in GaAs, HSE06 gave only about 12% of that inferred from measurements, and the meta-GGAs about 5%. For 11 isovalent dopants in tetrahedral hosts and In₂O₃, HSE06's change of gap, with the lattice free, always had the measured sign, and a median error of 0.02 eV, or 18% (15 to 34% in the meta-GGAs). It missed our check on the differences between one host's dopants. The array's shape matters. For 147 dopants in two shapes of cell, scaled to one concentration, r²SCAN's change of gap differed by a median of 0.012 eV (28% of it), and for one in ten by over 0.04 eV, or more than its own size. The edges are the host's own, at Γ and at Γ, and each is the mean of any states that the dopant splits, at one k-point of the cell. Its own states, a split-off one or another valley may lie further into the gap."], "members": [{"member": "H", "note": "Another site or form lies close, and the other methods might prefer it. In HSE06, r²SCAN, TASK and LAK its effect on the Fermi level is uncertain. In HSE06, r²SCAN, TASK and LAK it mixes so much with the band that its mass is rough.", "HSE06": 0.25, "r²SCAN": 0.418, "TASK": 0.316, "LAK": 0.415}, {"member": "F", "HSE06": -0.387, "r²SCAN": -0.181, "TASK": -0.259, "LAK": -0.178}, {"member": "S", "note": "In HSE06 a band edge isn't well defined.", "r²SCAN": -0.139, "TASK": -0.128, "LAK": -0.092}, {"member": "Se", "note": "In HSE06, r²SCAN, TASK and LAK a band edge isn't well defined."}, {"member": "Br", "note": "In HSE06, r²SCAN, TASK and LAK its effect on the Fermi level is uncertain.", "HSE06": -0.253, "r²SCAN": -0.035, "TASK": -0.158, "LAK": -0.013}, {"member": "I", "note": "The dopant's neighbours lie only 2.63 Å from the next dopant's, so this structure and its levels may be peculiar to this array. In HSE06, r²SCAN, TASK and LAK its effect on the Fermi level is uncertain. In HSE06 a band edge isn't well defined. In HSE06, TASK and LAK it mixes so much with the band that its mass is rough.", "r²SCAN": -0.137, "TASK": -0.309, "LAK": -0.122}], "agreement": {"margin": 0.01, "all methods": {"on_each_member's_sign": {"agree": 5, "disagree": 0}, "on_each_pair's_order": {"agree": 7, "disagree": 2, "too_close_to_tell": 1}}, "TASK against r²SCAN": {"on_each_member's_sign": {"agree": 5, "disagree": 0}, "on_each_pair's_order": {"agree": 7, "disagree": 2, "too_close_to_tell": 1}, "mean_difference": -0.0928, "mean_absolute_difference_as_percent_of_the_mean_size": 53.4, "mean_absolute_difference_in_changes_between_members_as_percent_of_their_mean_size": 31.6}, "LAK against r²SCAN": {"on_each_member's_sign": {"agree": 5, "disagree": 0}, "on_each_pair's_order": {"agree": 9, "disagree": 0, "too_close_to_tell": 1}, "mean_difference": 0.0168, "mean_absolute_difference_as_percent_of_the_mean_size": 9.9, "mean_absolute_difference_in_changes_between_members_as_percent_of_their_mean_size": 9.1}, "HSE06 against r²SCAN": {"on_each_member's_sign": {"agree": 3, "disagree": 0}, "on_each_pair's_order": {"agree": 3, "disagree": 0}, "mean_difference": -0.197, "mean_absolute_difference_as_percent_of_the_mean_size": 93.4, "mean_absolute_difference_in_changes_between_members_as_percent_of_their_mean_size": 8.3}}}, {"quantity": "the change in the gap once the lattice is free, in eV", "methods_and_checks": ["Plane-wave PAW calculations in VASP 6.6.1 (our patched build) of ordered supercells with the undoped lattice, on r²SCAN's structures (with rVV10 in a layered host), with no spin–orbit coupling. Our own script unfolds their bands onto the host's. None of these functionals has the carriers' dynamical screening, which narrows a real doped crystal's gap, and only the hybrid has part of their exchange. The gap's narrowing by carriers missed our check: for Si in β-Ga₂O₃ and Zn in GaAs, HSE06 gave only about 12% of that inferred from measurements, and the meta-GGAs about 5%. For 11 isovalent dopants in tetrahedral hosts and In₂O₃, HSE06's change of gap, with the lattice free, always had the measured sign, and a median error of 0.02 eV, or 18% (15 to 34% in the meta-GGAs). It missed our check on the differences between one host's dopants. The array's shape matters. For 147 dopants in two shapes of cell, scaled to one concentration, r²SCAN's change of gap differed by a median of 0.012 eV (28% of it), and for one in ten by over 0.04 eV, or more than its own size. The edges are the host's own, at Γ and at Γ, and each is the mean of any states that the dopant splits, at one k-point of the cell. Its own states, a split-off one or another valley may lie further into the gap. To that is added the undoped host's change of gap, in r²SCAN, under the strain that would free the doped cell."], "members": [{"member": "H", "note": "Another site or form lies close, and the other methods might prefer it. In HSE06, r²SCAN, TASK and LAK its effect on the Fermi level is uncertain. In HSE06, r²SCAN, TASK and LAK it mixes so much with the band that its mass is rough.", "HSE06": 0.241, "r²SCAN": 0.409, "TASK": 0.307, "LAK": 0.406}, {"member": "F", "HSE06": -0.416, "r²SCAN": -0.209, "TASK": -0.287, "LAK": -0.206}, {"member": "S", "note": "In HSE06 a band edge isn't well defined.", "r²SCAN": -0.191, "TASK": -0.18, "LAK": -0.144}, {"member": "Se", "note": "In HSE06, r²SCAN, TASK and LAK a band edge isn't well defined."}, {"member": "Br", "note": "In HSE06, r²SCAN, TASK and LAK its effect on the Fermi level is uncertain.", "HSE06": -0.337, "r²SCAN": -0.119, "TASK": -0.242, "LAK": -0.097}, {"member": "I", "note": "The dopant's neighbours lie only 2.63 Å from the next dopant's, so this structure and its levels may be peculiar to this array. In HSE06, r²SCAN, TASK and LAK its effect on the Fermi level is uncertain. In HSE06 a band edge isn't well defined. In HSE06, TASK and LAK it mixes so much with the band that its mass is rough.", "r²SCAN": -0.24, "TASK": -0.412, "LAK": -0.226}], "agreement": {"margin": 0.01, "all methods": {"on_each_member's_sign": {"agree": 5, "disagree": 0}, "on_each_pair's_order": {"agree": 9, "disagree": 1}}, "TASK against r²SCAN": {"on_each_member's_sign": {"agree": 5, "disagree": 0}, "on_each_pair's_order": {"agree": 9, "disagree": 1}, "mean_difference": -0.0928, "mean_absolute_difference_as_percent_of_the_mean_size": 41.6, "mean_absolute_difference_in_changes_between_members_as_percent_of_their_mean_size": 29.6}, "LAK against r²SCAN": {"on_each_member's_sign": {"agree": 5, "disagree": 0}, "on_each_pair's_order": {"agree": 10, "disagree": 0}, "mean_difference": 0.0166, "mean_absolute_difference_as_percent_of_the_mean_size": 7.6, "mean_absolute_difference_in_changes_between_members_as_percent_of_their_mean_size": 8.6}, "HSE06 against r²SCAN": {"on_each_member's_sign": {"agree": 3, "disagree": 0}, "on_each_pair's_order": {"agree": 3, "disagree": 0}, "mean_difference": -0.198, "mean_absolute_difference_as_percent_of_the_mean_size": 80.5, "mean_absolute_difference_in_changes_between_members_as_percent_of_their_mean_size": 8.1}}}, {"quantity": "the Fermi level's depth into the conduction band, in eV", "methods_and_checks": ["Plane-wave PAW calculations in VASP 6.6.1 (our patched build) of ordered supercells with the undoped lattice, on r²SCAN's structures (with rVV10 in a layered host), with no spin–orbit coupling. Our own script unfolds their bands onto the host's. The rise of the absorption edge, or of the Fermi level over the valence edge, missed our check: for 10 donors in oxides and GaN, HSE06's was always above the measured one, by a median of 0.24 eV, or 82%, and the meta-GGAs' by 0.23 to 0.29 eV. It had the right order in 39 of the 41 pairs of one lab's samples that differ by over 0.05 eV. Between two shapes of cell, for 120 donors and acceptors in r²SCAN, the dopant's effect on the Fermi level differed by a median of 0.006 eV (2% of its depth), and for one in ten by over 0.04 eV (9%). Its effect on the mass differed by under 4% of the mass for nine in ten."], "members": [{"member": "H", "note": "Another site or form lies close, and the other methods might prefer it. In HSE06, r²SCAN, TASK and LAK its effect on the Fermi level is uncertain. In HSE06, r²SCAN, TASK and LAK it mixes so much with the band that its mass is rough.", "HSE06": 1.17, "r²SCAN": 1.122, "TASK": 1.054, "LAK": 1.095}, {"member": "F", "HSE06": 1.795, "r²SCAN": 1.729, "TASK": 1.681, "LAK": 1.693}, {"member": "Br", "note": "In HSE06, r²SCAN, TASK and LAK its effect on the Fermi level is uncertain.", "HSE06": 1.765, "r²SCAN": 1.705, "TASK": 1.625, "LAK": 1.661}, {"member": "I", "note": "The dopant's neighbours lie only 2.63 Å from the next dopant's, so this structure and its levels may be peculiar to this array. In HSE06, r²SCAN, TASK and LAK its effect on the Fermi level is uncertain. In HSE06 a band edge isn't well defined. In HSE06, TASK and LAK it mixes so much with the band that its mass is rough.", "HSE06": 1.683, "r²SCAN": 1.632, "TASK": 1.518, "LAK": 1.581}], "agreement": {"margin": 0.03, "all methods": {"on_each_member's_sign": {"agree": 4, "disagree": 0}, "on_each_pair's_order": {"agree": 5, "disagree": 0, "too_close_to_tell": 1}}, "r²SCAN against HSE06": {"on_each_member's_sign": {"agree": 4, "disagree": 0}, "on_each_pair's_order": {"agree": 5, "disagree": 0, "too_close_to_tell": 1}, "mean_difference": -0.0562, "mean_absolute_difference_as_percent_of_the_mean_size": 3.5, "mean_absolute_difference_in_changes_between_members_as_percent_of_their_mean_size": 3.2}, "TASK against HSE06": {"on_each_member's_sign": {"agree": 4, "disagree": 0}, "on_each_pair's_order": {"agree": 5, "disagree": 0, "too_close_to_tell": 1}, "mean_difference": -0.134, "mean_absolute_difference_as_percent_of_the_mean_size": 8.3, "mean_absolute_difference_in_changes_between_members_as_percent_of_their_mean_size": 9.0}, "LAK against HSE06": {"on_each_member's_sign": {"agree": 4, "disagree": 0}, "on_each_pair's_order": {"agree": 5, "disagree": 0, "too_close_to_tell": 1}, "mean_difference": -0.0957, "mean_absolute_difference_as_percent_of_the_mean_size": 6.0, "mean_absolute_difference_in_changes_between_members_as_percent_of_their_mean_size": 4.4}}}, {"quantity": "the electrons' optical mass, in free electron masses", "methods_and_checks": ["Plane-wave PAW calculations in VASP 6.6.1 (our patched build) of ordered supercells with the undoped lattice, on r²SCAN's structures (with rVV10 in a layered host), with no spin–orbit coupling. Our own script unfolds their bands onto the host's. The masses missed our check against measured plasma energies: for 10 pairs of host and dopant, HSE06's median error was 32%, and the meta-GGAs' 19 to 34%. In HSE06, Mo in In₂O₃ got no mass, and counts as a miss. P in Ge was within 1%, Sn in In₂O₃ about 10% too light, C in GaAs 45% too heavy, and Nb in SrTiO₃ 65% too light. Two labs' masses for Al in ZnO themselves differ by a factor of 1.8. Between two shapes of cell, for 120 donors and acceptors in r²SCAN, the dopant's effect on the Fermi level differed by a median of 0.006 eV (2% of its depth), and for one in ten by over 0.04 eV (9%). Its effect on the mass differed by under 4% of the mass for nine in ten."], "members": [{"member": "H", "note": "Another site or form lies close, and the other methods might prefer it. In HSE06, r²SCAN, TASK and LAK its effect on the Fermi level is uncertain. In HSE06, r²SCAN, TASK and LAK it mixes so much with the band that its mass is rough.", "HSE06": 1.01, "r²SCAN": 1.14, "TASK": 1.19, "LAK": 1.15}, {"member": "F", "HSE06": 0.539, "r²SCAN": 0.594, "TASK": 0.567, "LAK": 0.589}, {"member": "Br", "note": "In HSE06, r²SCAN, TASK and LAK its effect on the Fermi level is uncertain.", "HSE06": 0.536, "r²SCAN": 0.591, "TASK": 0.569, "LAK": 0.586}, {"member": "I", "note": "The dopant's neighbours lie only 2.63 Å from the next dopant's, so this structure and its levels may be peculiar to this array. In HSE06, r²SCAN, TASK and LAK its effect on the Fermi level is uncertain. In HSE06 a band edge isn't well defined. In HSE06, TASK and LAK it mixes so much with the band that its mass is rough.", "HSE06": 0.545, "r²SCAN": 0.604, "TASK": 0.591, "LAK": 0.601}], "agreement": {"margin": 0.08, "all methods": {"on_each_member's_sign": {"agree": 4, "disagree": 0}, "on_each_pair's_order": {"agree": 3, "disagree": 0, "too_close_to_tell": 3}}, "r²SCAN against HSE06": {"on_each_member's_sign": {"agree": 4, "disagree": 0}, "on_each_pair's_order": {"agree": 3, "disagree": 0, "too_close_to_tell": 3}, "mean_difference": 0.0747, "mean_absolute_difference_as_percent_of_the_mean_size": 11.4, "mean_absolute_difference_in_changes_between_members_as_percent_of_their_mean_size": 16.0}, "TASK against HSE06": {"on_each_member's_sign": {"agree": 4, "disagree": 0}, "on_each_pair's_order": {"agree": 3, "disagree": 0, "too_close_to_tell": 3}, "mean_difference": 0.0717, "mean_absolute_difference_as_percent_of_the_mean_size": 10.9, "mean_absolute_difference_in_changes_between_members_as_percent_of_their_mean_size": 32.8}, "LAK against HSE06": {"on_each_member's_sign": {"agree": 4, "disagree": 0}, "on_each_pair's_order": {"agree": 3, "disagree": 0, "too_close_to_tell": 3}, "mean_difference": 0.074, "mean_absolute_difference_as_percent_of_the_mean_size": 11.3, "mean_absolute_difference_in_changes_between_members_as_percent_of_their_mean_size": 19.3}}}, {"quantity": "the electrons' optical mass over that of the undoped host's rigid bands with as many, less one, in %", "methods_and_checks": ["Plane-wave PAW calculations in VASP 6.6.1 (our patched build) of ordered supercells with the undoped lattice, on r²SCAN's structures (with rVV10 in a layered host), with no spin–orbit coupling. Our own script unfolds their bands onto the host's. Between two shapes of cell, for 120 donors and acceptors in r²SCAN, the dopant's effect on the Fermi level differed by a median of 0.006 eV (2% of its depth), and for one in ten by over 0.04 eV (9%). Its effect on the mass differed by under 4% of the mass for nine in ten."], "members": [{"member": "H", "note": "Another site or form lies close, and the other methods might prefer it. In HSE06, r²SCAN, TASK and LAK its effect on the Fermi level is uncertain. In HSE06, r²SCAN, TASK and LAK it mixes so much with the band that its mass is rough.", "HSE06": 83.0, "r²SCAN": 95.0, "TASK": 113.0, "LAK": 98.0}, {"member": "F", "HSE06": -2.0, "r²SCAN": 2.0, "TASK": 1.0, "LAK": 2.0}, {"member": "Br", "note": "In HSE06, r²SCAN, TASK and LAK its effect on the Fermi level is uncertain.", "HSE06": -3.0, "r²SCAN": 1.0, "TASK": 2.0, "LAK": 1.0}, {"member": "I", "note": "The dopant's neighbours lie only 2.63 Å from the next dopant's, so this structure and its levels may be peculiar to this array. In HSE06, r²SCAN, TASK and LAK its effect on the Fermi level is uncertain. In HSE06 a band edge isn't well defined. In HSE06, TASK and LAK it mixes so much with the band that its mass is rough.", "HSE06": -1.0, "r²SCAN": 3.0, "TASK": 6.0, "LAK": 4.0}], "agreement": {"margin": 8.0, "all methods": {"on_each_member's_sign": {"agree": 1, "disagree": 0, "too_close_to_tell": 3}, "on_each_pair's_order": {"agree": 3, "disagree": 0, "too_close_to_tell": 3}}, "r²SCAN against HSE06": {"on_each_member's_sign": {"agree": 1, "disagree": 0, "too_close_to_tell": 3}, "on_each_pair's_order": {"agree": 3, "disagree": 0, "too_close_to_tell": 3}, "mean_difference": 6.0, "mean_absolute_difference_as_percent_of_the_mean_size": 27.0, "mean_absolute_difference_in_changes_between_members_as_percent_of_their_mean_size": 9.3}, "TASK against HSE06": {"on_each_member's_sign": {"agree": 1, "disagree": 0, "too_close_to_tell": 3}, "on_each_pair's_order": {"agree": 3, "disagree": 0, "too_close_to_tell": 3}, "mean_difference": 11.2, "mean_absolute_difference_as_percent_of_the_mean_size": 50.6, "mean_absolute_difference_in_changes_between_members_as_percent_of_their_mean_size": 32.0}, "LAK against HSE06": {"on_each_member's_sign": {"agree": 1, "disagree": 0, "too_close_to_tell": 3}, "on_each_pair's_order": {"agree": 3, "disagree": 0, "too_close_to_tell": 3}, "mean_difference": 7.0, "mean_absolute_difference_as_percent_of_the_mean_size": 31.5, "mean_absolute_difference_in_changes_between_members_as_percent_of_their_mean_size": 13.1}}}, {"quantity": "the rise of the vertical absorption edge with electrons, at the undoped lattice, in eV", "methods_and_checks": ["Plane-wave PAW calculations in VASP 6.6.1 (our patched build) of ordered supercells with the undoped lattice, on r²SCAN's structures (with rVV10 in a layered host), with no spin–orbit coupling. Our own script unfolds their bands onto the host's. None of these functionals has the carriers' dynamical screening, which narrows a real doped crystal's gap, and only the hybrid has part of their exchange. The rise of the absorption edge, or of the Fermi level over the valence edge, missed our check: for 10 donors in oxides and GaN, HSE06's was always above the measured one, by a median of 0.24 eV, or 82%, and the meta-GGAs' by 0.23 to 0.29 eV. It had the right order in 39 of the 41 pairs of one lab's samples that differ by over 0.05 eV."], "members": [{"member": "H", "note": "Another site or form lies close, and the other methods might prefer it. In HSE06, r²SCAN, TASK and LAK its effect on the Fermi level is uncertain. In HSE06, r²SCAN, TASK and LAK it mixes so much with the band that its mass is rough.", "HSE06": 1.655, "r²SCAN": 1.765, "TASK": 1.601, "LAK": 1.735}, {"member": "F", "HSE06": 1.643, "r²SCAN": 1.773, "TASK": 1.654, "LAK": 1.739}, {"member": "Br", "note": "In HSE06, r²SCAN, TASK and LAK its effect on the Fermi level is uncertain.", "HSE06": 1.747, "r²SCAN": 1.895, "TASK": 1.698, "LAK": 1.873}, {"member": "I", "note": "The dopant's neighbours lie only 2.63 Å from the next dopant's, so this structure and its levels may be peculiar to this array. In HSE06, r²SCAN, TASK and LAK its effect on the Fermi level is uncertain. In HSE06 a band edge isn't well defined. In HSE06, TASK and LAK it mixes so much with the band that its mass is rough.", "r²SCAN": 1.72, "TASK": 1.441, "LAK": 1.683}], "agreement": {"margin": 0.03, "all methods": {"on_each_member's_sign": {"agree": 4, "disagree": 0}, "on_each_pair's_order": {"agree": 5, "disagree": 0, "too_close_to_tell": 1}}, "TASK against r²SCAN": {"on_each_member's_sign": {"agree": 4, "disagree": 0}, "on_each_pair's_order": {"agree": 5, "disagree": 0, "too_close_to_tell": 1}, "mean_difference": -0.19, "mean_absolute_difference_as_percent_of_the_mean_size": 10.6, "mean_absolute_difference_in_changes_between_members_as_percent_of_their_mean_size": 96.2}, "LAK against r²SCAN": {"on_each_member's_sign": {"agree": 4, "disagree": 0}, "on_each_pair's_order": {"agree": 5, "disagree": 0, "too_close_to_tell": 1}, "mean_difference": -0.0307, "mean_absolute_difference_as_percent_of_the_mean_size": 1.7, "mean_absolute_difference_in_changes_between_members_as_percent_of_their_mean_size": 9.2}, "HSE06 against r²SCAN": {"on_each_member's_sign": {"agree": 3, "disagree": 0}, "on_each_pair's_order": {"agree": 2, "disagree": 0, "too_close_to_tell": 1}, "mean_difference": -0.129, "mean_absolute_difference_as_percent_of_the_mean_size": 7.1, "mean_absolute_difference_in_changes_between_members_as_percent_of_their_mean_size": 29.2}}}, {"quantity": "the lattice's mean linear strain over the dopants' density, in Å³", "methods_and_checks": ["r²SCAN in VASP 6.6.1 (our patched build): the stress of an ordered supercell, relaxed at the undoped lattice, over the host's stiffness. Against measured lattices, for 17 dopants in Si, Ge, diamond, GaAs, GaSb and two oxides, the median error in the strain over the dopants' density was 0.25 Å³, or 9%, with every sign right, which passed our check. In those oxides, Nb's in SrTiO₃ was 1% too large, and Sn's in In₂O₃ 37% too small. It has no layered host."], "members": [{"member": "H", "note": "Another site or form lies close, and the other methods might prefer it. In HSE06, r²SCAN, TASK and LAK its effect on the Fermi level is uncertain. In HSE06, r²SCAN, TASK and LAK it mixes so much with the band that its mass is rough.", "r²SCAN": 0.66}, {"member": "F", "r²SCAN": 2.23}, {"member": "S", "note": "In HSE06 a band edge isn't well defined.", "r²SCAN": 4.12}, {"member": "Se", "note": "In HSE06, r²SCAN, TASK and LAK a band edge isn't well defined.", "r²SCAN": 5.38}, {"member": "Br", "note": "In HSE06, r²SCAN, TASK and LAK its effect on the Fermi level is uncertain.", "r²SCAN": 6.47}, {"member": "I", "note": "The dopant's neighbours lie only 2.63 Å from the next dopant's, so this structure and its levels may be peculiar to this array. In HSE06, r²SCAN, TASK and LAK its effect on the Fermi level is uncertain. In HSE06 a band edge isn't well defined. In HSE06, TASK and LAK it mixes so much with the band that its mass is rough.", "r²SCAN": 8.22}]}, {"quantity": "the scattering potential for electrons, in eV Å³", "methods_and_checks": ["Plane-wave PAW calculations in VASP 6.6.1 (our patched build) of ordered supercells with the undoped lattice, on r²SCAN's structures (with rVV10 in a layered host), with no spin–orbit coupling. Our own script unfolds their bands onto the host's. The array folds host states near the conduction edge onto each other, and the dopant's self-consistent potential mixes them. The scattering potential is the root-mean-square matrix element between those that first become nearly level, about 1.05 eV from the edge and 0.60 Å⁻¹ apart, times the cell's volume. Where a second band is nearly level at the same wavevector, the mean includes the element with it too, which may be zero by symmetry. In the Born approximation the rate of scattering between them goes as its square. It isn't a mobility, and says nothing of scattering between other states. It's left out where the dopant mixes them strongly with further levels. It hasn't been checked against measurements."], "members": [{"member": "H", "note": "Another site or form lies close, and the other methods might prefer it. In HSE06, r²SCAN, TASK and LAK its effect on the Fermi level is uncertain. In HSE06, r²SCAN, TASK and LAK it mixes so much with the band that its mass is rough.", "HSE06": 170.0, "r²SCAN": 160.0, "TASK": 170.0, "LAK": 160.0}, {"member": "F", "HSE06": 49.0, "r²SCAN": 32.0, "TASK": 40.0, "LAK": 39.0}, {"member": "S", "note": "In HSE06 a band edge isn't well defined.", "HSE06": 42.0, "r²SCAN": 38.0, "TASK": 46.0, "LAK": 42.0}, {"member": "Se", "note": "In HSE06, r²SCAN, TASK and LAK a band edge isn't well defined.", "HSE06": 52.0, "r²SCAN": 46.0, "TASK": 57.0, "LAK": 50.0}, {"member": "Br", "note": "In HSE06, r²SCAN, TASK and LAK its effect on the Fermi level is uncertain.", "HSE06": 89.0, "r²SCAN": 65.0, "TASK": 88.0, "LAK": 70.0}, {"member": "I", "note": "The dopant's neighbours lie only 2.63 Å from the next dopant's, so this structure and its levels may be peculiar to this array. In HSE06, r²SCAN, TASK and LAK its effect on the Fermi level is uncertain. In HSE06 a band edge isn't well defined. In HSE06, TASK and LAK it mixes so much with the band that its mass is rough.", "HSE06": 140.0, "r²SCAN": 100.0, "TASK": 130.0, "LAK": 110.0}], "agreement": {"margin": 10.0, "all methods": {"on_each_member's_sign": {"agree": 6, "disagree": 0}, "on_each_pair's_order": {"agree": 12, "disagree": 0, "too_close_to_tell": 3}}, "r²SCAN against HSE06": {"on_each_member's_sign": {"agree": 6, "disagree": 0}, "on_each_pair's_order": {"agree": 12, "disagree": 0, "too_close_to_tell": 3}, "mean_difference": -16.8, "mean_absolute_difference_as_percent_of_the_mean_size": 18.6, "mean_absolute_difference_in_changes_between_members_as_percent_of_their_mean_size": 25.4}, "TASK against HSE06": {"on_each_member's_sign": {"agree": 6, "disagree": 0}, "on_each_pair's_order": {"agree": 12, "disagree": 0, "too_close_to_tell": 3}, "mean_difference": -1.83, "mean_absolute_difference_as_percent_of_the_mean_size": 5.4, "mean_absolute_difference_in_changes_between_members_as_percent_of_their_mean_size": 12.1}, "LAK against HSE06": {"on_each_member's_sign": {"agree": 6, "disagree": 0}, "on_each_pair's_order": {"agree": 12, "disagree": 0, "too_close_to_tell": 3}, "mean_difference": -11.8, "mean_absolute_difference_as_percent_of_the_mean_size": 13.1, "mean_absolute_difference_in_changes_between_members_as_percent_of_their_mean_size": 21.2}}}]}